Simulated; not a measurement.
{"formula": "Gd2TiO5", "space_group": "Pnma", "property": "lattice thermal conductivity", "of": {"temperature_K": 300}, "method": {"name": "the phonons' Boltzmann equation with three-phonon, four-phonon and isotope scattering but none by spins, and wave-like tunnelling between branches, on forces from r²SCAN", "program": "The DFT code, phono3py 4.13 and FourPhonon 1.3, with our own scripts for the force constants", "known_error": "In our test of r²SCAN near 300 K on 44 crystals that are bonded in three dimensions, it lay typically 13% above single crystals' measured values and 50% above polycrystals', and one in ten was off by a factor of 2. None of those was a metal or a magnet, or held hydrogen."}, "notes": ["The crystal is taken as perfectly ordered, and any mixing of its elements on one kind of site, as in a solid solution, would usually lower the conductivity, and greatly if their masses differ widely.", "The conductivity is a mean over directions, for the perfect lattice as it is at 0 K, whether or not that survives to this temperature.", "The force constants were fitted to the forces in 44 randomly displaced supercells, with Born charges found by perturbation theory with PBEsol, on the crystal as relaxed in that.", "The forces are those of the antiferromagnetic state that was calculated, at 0 K. Heat that the spins carry is left out, and so is their scattering of phonons. That scattering would lower the lattice's part, above all where the spins are disordered. In our test at 300 K, MnF₂, MnO and MnTe, and NiO and Fe₂O₃ with a U, came out at 0.7 to 1.4 times their measured conductivities, but Cr₂O₃ at 3.4 times.", "The strongest bonds set the cubic forces' share, which says little of a loosely held atom.", "The carriers' medians are weighted by the heat that each mode carries, and that of the free path needn't be the product of the other two. These medians follow whichever modes still carry the heat, so more scattering can raise them.", "Branches are counted from the lowest at each wavevector.", "The phonons' mesh has 165 wavevectors, and a listed mode's share of the heat is that of all its equivalent wavevectors together. The modes nearest Γ also stand for the longer waves that the mesh misses, so their shares, and those of the lowest frequencies, depend on the mesh.", "Tunnelling between branches is in the conductivity, and is left out of the shares of the heat and of the medians. Tunnelling isn't calculated again for any figure in grains, with one isotope or without four-phonon scattering.", "The grains' walls are taken to scatter every phonon.", "The heat capacity and the diffusivity too are the vibrations' alone.", "Wavevectors q are in the reciprocal axes of the conventional cell.", "The remaining notes are on the crystal's structure and ground state.", "In a wide-gap oxide of Ti, V, Nb, Ta, Mo or W, the gap in r²SCAN is typically 0 to 15% below the measured edge of absorption, by our tests.", "r²SCAN can choose the wrong magnetic order, or give one to a crystal that really has none."], "caution": "The crystal's structure or ground state is in some doubt; see the notes after the results.", "structure": {"cell": {"a": 10.485, "b": 3.744, "c": 11.337}, "sites": [["Gd", "4c", 0.1118, 0.25, 0.2222], ["Gd", "4c", 0.1368, 0.25, 0.5562], ["Ti", "4c", 0.1769, 0.25, 0.8792], ["O", "4c", 0.0121, 0.25, 0.8448], ["O", "4c", 0.224, 0.25, 0.0405], ["O", "4c", 0.26, 0.25, 0.73], ["O", "4c", 0.2653, 0.25, 0.3819], ["O", "4c", 0.4932, 0.25, 0.1046]], "relaxed_in": "r²SCAN", "starting_structure": "a calculated one from the Materials Project"}, "values": {"conductivity_W_per_m_K": 6.7, "conductivity_by_axis_W_per_m_K": {"a": 5.2, "b": 9.4, "c": 5.5}, "isotopically_pure_conductivity_W_per_m_K": 6.7, "conductivity_in_100_nm_grains_W_per_m_K": 3.8, "lattice_thermal_diffusivity_mm2_per_s": 2.9, "isochoric_heat_capacity_MJ_per_m3_K": 2.34, "heat_carriers": {"median_free_path_nm": 73, "median_speed_km_per_s": 2.9, "median_lifetime_ps": 23, "percent_of_heat_capacity_that_carries_half_the_heat": 0.48}, "frequency_below_which_heat_is_carried_cm-1": {"50%": 48, "90%": 142}, "percent_of_heat_by_frequency_cm-1": {"0 to 50": 51, "50 to 100": 33, "100 to 150": 6, "150 to 200": 3, "200 to 250": 1, "250 to 300": 1, "over 300": 5}, "percent_of_heat_by_branch": {"1": 21, "2": 33, "3": 16, "4": 5, "5": 4, "6": 2, "7 to 96": 21}, "modes_that_carry_the_most_heat": [{"branch": 2, "at": "q = (0, 1/11, 0)", "equivalent_wavevectors": 2, "frequency_cm-1": 31, "speed_km_per_s": 3.6, "lifetime_ps": 150, "percent_of_heat": 6.4}, {"branch": 2, "at": "q = (0, 0, 1/3)", "equivalent_wavevectors": 2, "frequency_cm-1": 36, "speed_km_per_s": 3.4, "lifetime_ps": 110, "percent_of_heat": 5.6}, {"branch": 3, "at": "q = (1/5, 0, 0)", "equivalent_wavevectors": 2, "frequency_cm-1": 34, "speed_km_per_s": 5.3, "lifetime_ps": 78, "percent_of_heat": 5.1}, {"branch": 2, "at": "q = (1/5, 0, 1/3)", "equivalent_wavevectors": 4, "frequency_cm-1": 41, "speed_km_per_s": 3.2, "lifetime_ps": 55, "percent_of_heat": 3.7}, {"branch": 2, "at": "q = (1/5, 1/11, 0)", "equivalent_wavevectors": 4, "frequency_cm-1": 35, "speed_km_per_s": 3.4, "lifetime_ps": 60, "percent_of_heat": 3.6}, {"branch": 3, "at": "q = (0, 1/11, 0)", "equivalent_wavevectors": 2, "frequency_cm-1": 48, "speed_km_per_s": 5.6, "lifetime_ps": 32, "percent_of_heat": 3.3}, {"branch": 1, "at": "q = (1/5, 1/11, 0)", "equivalent_wavevectors": 4, "frequency_cm-1": 32, "speed_km_per_s": 2.9, "lifetime_ps": 63, "percent_of_heat": 3.0}, {"branch": 3, "at": "q = (1/5, 1/11, 0)", "equivalent_wavevectors": 4, "frequency_cm-1": 59, "speed_km_per_s": 5.2, "lifetime_ps": 17, "percent_of_heat": 2.5}], "heat_capacity_weighted_anharmonic_linewidth_percent_of_frequency": 2.2, "cubic_forces_at_classical_thermal_displacements_percent_of_harmonic": 14, "four_phonon_percent_of_heat_carrying_phonons_scattering": 3, "tunnelling_percent_of_conductivity": 8}, "ground_state": {"method": "r²SCAN", "program": "dft", "energy_above_hull_meV_per_atom": 0, "magnetic_order": "antiferromagnetic", "kind_of_order_is_decided_in_this_method": false}, "notes_on_the_results": {"notes": ["The conductivity would be 3% higher without four-phonon scattering, and unchanged in the relaxation-time approximation.", "Our own correction for the longest sound waves, which phono3py's mesh samples poorly, gives 18% of the conductivity.", "A separate calculation of its harmonic spectrum, by frozen waves, found no imaginary mode at its own wavevectors.", "The remaining notes are on the crystal's structure and ground state.", "Learned potentials relaxed some other structures of this formula and put them higher, and DFT didn't calculate them, so one may still be lower.", "The magnetic order is undecided, since the lowest states are too close to rank with confidence.", "The gap depends on the order: in r²SCAN and on the same k-points, another state, with a net moment of 3.5 μB per formula unit, has a gap that is 0.05 eV narrower."]}, "run_times": {"this_property": ["Drawing of randomly displaced supercells: 2 s on 4 vCPUs (AMD EPYC).", "r²SCAN single point, 47 runs (spin-polarised): from 97 s (96 atoms, 4 k-points) to 21 min (160 atoms, 4 k-points) on 16 vCPUs, summing to 5.3 h.", "r²SCAN single point, 3 runs (160 atoms, spin-polarised): from 7.9 min (2×2×2 k-mesh) to 21 min (2 k-points) on 32 vCPUs, summing to 40 min.", "r²SCAN single point, with its SCF unconverged (160 atoms, 2×2×2 k-mesh, spin-polarised): 47 min on 32 vCPUs (AMD EPYC).", "r²SCAN single point, with its SCF unconverged (160 atoms, 2 k-points, spin-polarised): 40 min on 16 vCPUs (Intel Xeon).", "r²SCAN single point, out of memory (160 atoms, 2×2×2 k-mesh, spin-polarised): 1 s on 32 vCPUs (AMD EPYC).", "PBEsol single point (32 atoms, 24 k-points, spin-polarised): 1.8 min on 4 vCPUs (AMD EPYC).", "PBEsol single point (32 atoms, 90 k-points, spin-polarised): 47 s on 16 vCPUs (AMD EPYC).", "PBEsol relaxation (32 atoms, 24 k-points, spin-polarised, 7 steps): 4.0 min on 16 vCPUs (Intel Xeon).", "PBEsol single point with band energies, 2 runs (32 atoms, 90 k-points, spin-polarised): 2.2 min (bands at 63 k-points) and 2.5 min (bands at 20 k-points) on 16 vCPUs.", "PBEsol DFPT permittivity and Born charges with their ground state (32 atoms, 24 k-points, 128-point k-mesh for the field's response in a reduced basis, spin-polarised): 14 min on 16 vCPUs (AMD EPYC).", "phono3py and FourPhonon, phonon Boltzmann transport with three-phonon scattering and randomly sampled four-phonon processes, after a fit of force constants to given forces (32 atoms, 165 three-phonon q-points): 6.0 min on 16 vCPUs (AMD EPYC).", "Together these used 149 vCPU-hours."]}}